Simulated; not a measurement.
{"formula": "K2S3", "space_group": "Cmc2_1", "property": "band gap under pressure", "method": {"name": "r²SCAN+rVV10, from cells of slightly less and more volume with the shape and atoms relaxed, at 0 K", "program": "dft", "known_error": "In our tests of r²SCAN on nine mostly stiff crystals without moments, the gap's dE/d ln V was on average 1.0 eV from the measured one and its dE/dP 7 meV per GPa, though a soft crystal's error per GPa can be many times that."}, "notes": ["The remaining notes are on the crystal's structure and ground state.", "The gap in r²SCAN+rVV10 is typically 20 to 30% too narrow, by our tests."], "caution": "Some of these results are doubtful; see the notes after them.", "values": {"gap_slope_with_pressure_meV_per_GPa": 9.9, "gap_slope_with_log_volume_eV": -0.21, "least_direct_gap_slope_with_log_volume_eV": -0.09, "hydrostatic_bulk_modulus_GPa": 21.2}, "structure": {"cell": {"a": 7.263, "b": 9.904, "c": 7.325}, "sites": [["K", "4a", 0, 0.077, 0], ["K", "4a", 0, 0.395, 0.2266], ["S", "4a", 0, 0.2956, 0.6811], ["S", "8b", 0.2298, 0.341, 0.8424]], "relaxed_in": "r²SCAN+rVV10", "starting_structure": "a measured one from the Crystallography Open Database"}, "ground_state": {"method": "r²SCAN+rVV10", "program": "dft", "energy_above_hull_meV_per_atom": 0, "band_gap_eV": 1.56, "magnetic_order": "none"}, "notes_on_the_results": {"notes": ["With 2% less and more volume (steps of 0.02 in ln V), and the shape and atoms relaxed, the pressure changes by +0.45 and −0.40 GPa, which is a bulk modulus of 21.2 GPa. Each 1% of volume changes a by 0.21%, b by 0.35% and c by 0.44%.", "The r²SCAN+rVV10 gap changes by +5 meV when squeezed and by −4 meV when stretched, so dE/d ln V is −0.21 eV and dE/dP is 9.9 meV per GPa.", "The least direct gap changes by +2 meV when squeezed and by −2 meV when stretched, so its dE/d ln V is −0.09 eV and its dE/dP is 4.3 meV per GPa.", "A slope of under 1 eV in the volume is within the method's error, so even its sign is unsure.", "The remaining notes are on the crystal's structure and ground state.", "Learned potentials relaxed some other structures of this formula and put them higher, and DFT didn't calculate them, so one may still be lower."]}, "run_times": {"this_property": ["r²SCAN+rVV10 relaxation in a fixed cell, 8 runs (10 atoms, 144 k-points): from 7 s (1 step) to 19 s (5 steps) on 16 vCPUs (AMD EPYC), summing to 1.7 min.", "r²SCAN+rVV10 single point with band energies, 3 runs (10 atoms, bands at 41 k-points): from 15 s to 16 s (both of those: 48 k-points) on 4 vCPUs (AMD EPYC), summing to 46 s.", "Together these used 30 vCPU-minutes."]}}